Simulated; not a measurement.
{"material": "TiZn₂ on AlAs(001)", "family": "metallic compounds on III–V and II–VI semiconductors", "design": {"semiconductor": "AlAs", "face": "(001)", "contact": "TiZn2"}, "name": "TiZn₂ on AlAs(001)", "semiconductor": "AlAs", "semiconductor_face": "(001)", "contact": "TiZn2", "contact_structure": "relaxed from COD 1527930", "contact_space_group": "P6_3/mmc", "spin": "none, so any magnetic order is left out", "terminating_element": null, "segregated_element": null, "method": "Periodic cells of alternating semiconductor and contact, each with two interfaces and its own orientation of the contact, which takes the strain. The learned potential PET-MAD chose each cell's endings and arrangement. Our DFT code then relaxed all but the semiconductor's middle in r²SCAN (PAW, 480 eV). A barrier joins r²SCAN's Fermi level to the bulk's HSE06 band edges through the electrostatic potential in that middle, with spin–orbit coupling in the valence edge. It and the interface energy are means of the cell's two interfaces. The interface energy is against the bulk semiconductor and the strained contact, whose strain energy is the learned potential's, at the chemical potentials given, which are in the middle of any range that is left free, and against the pure element for any added atoms. That with no reservoir has each cell at the potentials that favour it least, of those that the two crystals allow. A relaxation has settled once its forces are under 0.12 eV/Å and the next step promises under 0.03 eV, or once they are under 0.35 eV/Å and two steps have gained under 0.03 eV.", "check_against_measurements": {"summary": "This method failed its comparison with measurements on such contacts. Against 47 published barriers of cleanly laid contacts on III–V crystals, nearly all pure metals and two on an antimony-covered face, it was 0.30 eV off (root mean square), and 0.19 eV too low on average. The difference between two contacts on one crystal was 0.22 eV off, which is worse than the 0.17 eV of predicting none, though the difference between two semiconductors under one metal did beat that. These compounds, the ordered alloys and interface energies are unchecked. So these values are this method's, and aren't known to be a real contact's.", "properties": {}}, "notes": ["arsenic's chemical potential is against its layers as r²SCAN relaxed them, which lie much further apart than in grey arsenic", "every interface is clean and at 0 K; the search lets the outer 3 to 4 Å of each crystal mix, which for a reactive metal can take up most or all of the contact, as that may be only 11 Å thick", "the search is short and can miss the lowest arrangement, and the barriers have no image lowering or band bending", "the k-mesh is shifted to leave out the zone's centre, so states at a band's very edge aren't sampled; a negative barrier means that the Fermi level lies in the band, and its size is rough", "VASP supplied the band edges' small steps from the k-mesh to the true extrema, and the spin–orbit shift"], "caution": "Some of these results are doubtful; see the notes after them.", "electron_barrier_eV": 0.93, "hole_barrier_eV": 1.06, "hse06_band_gap_eV": 1.99, "interface_energy_J_per_m2": 0.87, "interface_energy_with_no_reservoir_J_per_m2": 1.41, "values_are": "means over the cells", "cells_without_a_result": 0, "barrier_standard_error_eV": 0.14, "barrier_standard_error_is": "from the 0.14 eV by which such a contact's cells usually scatter", "chemical_potentials_against_the_elements_eV": {"Al": -0.63, "As": -0.63, "Ti": -0.33, "Zn": -0.17}, "cells": [{"contact_face": "(10-10)", "contact_strains_percent": [-1.3, -5.9], "area_angstrom2": 112.8, "formula": "Al56As63Ti38Zn56", "electron_barrier_eV": 0.93, "hole_barrier_eV": 1.06, "interface_energy_J_per_m2": 0.87, "k_mesh": [4, 2, 1], "largest_force_eV_per_angstrom": 0.087, "relaxation_settled": true, "thickest_mixed_layer_angstrom": 2.0, "contact_atoms": 94, "contact_atoms_over_3.6_angstrom_from_the_semiconductors": 54, "structure_from_the_learned_potential": {"lattice_angstrom": [[4.014, 8.028, 0.0], [-12.041, 4.014, 0.0], [-6.694, -2.347, 35.657]], "species": ["Zn", "Zn", "Zn", "Zn", "Zn", "Zn", "Ti", "Ti", "Ti", "Ti", "Zn", "Ti", "Zn", "Zn", "Ti", "Ti", "Ti", "Ti", "Zn", "Ti", "Ti", "Ti", "Zn", "Zn", "Zn", "Zn", "Zn", "As", "As", "Ti", "As", "As", "As", "As", "As", "Al", "Al", "Al", "Al", "Al", "Al", "Al", "As", "As", "As", "As", "As", "As", "As", "Al", "Al", "Al", "Al", "Al", "Al", "Al", "As", "As", "As", "As", "As", "As", "As", "Al", "Al", "Al", "Al", "Al", "Al", "Al", "As", "As", "As", "As", "As", "As", "As", "Al", "Al", "Al", "Al", "Al", "Al", "Al", "As", "As", "As", "As", "As", "As", "As", "Al", "Al", "Al", "Al", "Al", "Al", "Al", "As", "As", "As", "As", "As", "As", "As", "Al", "Al", "Al", "Al", "Al", "Al", "Al", "As", "As", "As", "As", "As", "As", "As", "Al", "Al", "Al", "Al", "Al", "Al", "Al", "As", "As", "As", "As", "As", "As", "As", "Al", "Al", "Al", "Al", "Al", "Zn", "Al", "Ti", "As", "As", "Ti", "Al", "As", "As", "As", "Zn", "As", "As", "Ti", "Ti", "Ti", "Ti", "Ti", "Ti", "Ti", "Zn", "Zn", "Zn", "Ti", "Ti", "Ti", "Ti", "Zn", "Zn", "Zn", "Zn", "Zn", "Zn", "Zn", "Zn", "Zn", "Zn", "Zn", "Zn", "Zn", "Zn", "Zn", "Zn", "Zn", "Zn", "Ti", "Ti", "Ti", "Ti", "Ti", "Ti", "Zn", "Zn", "Zn", "Zn", "Zn", "Zn", "Ti", "Ti", "Ti", "Ti", "Ti", "Ti", "Zn", "Zn", "Zn", "Zn", "Zn", "Zn", "Zn", "Zn", "Zn", "Zn", "Zn", "Zn"], "cartesian_positions_angstrom": [[-10.897, 4.22, -15.209], [-5.518, 10.364, -15.204], [-1.534, 4.21, -15.192], [-2.857, 6.346, -15.151], [-0.221, 2.263, -15.163], [-4.145, 8.293, -15.1], [1.24, 4.446, -14.825], [-8.103, 4.629, -14.706], [-1.399, 8.569, -14.641], [-5.643, 6.089, -14.579], [-8.213, 7.318, -14.536], [-2.972, 1.957, -14.446], [-5.521, 3.389, -14.411], [1.263, 7.117, -14.384], [-8.288, 9.965, -14.372], [-0.902, 6.001, -13.16], [-3.59, 10.281, -13.094], [-0.746, 0.476, -13.062], [-6.275, 11.312, -13.0], [-10.271, 6.015, -13.008], [-5.966, 8.586, -13.011], [-3.423, 4.644, -12.974], [-0.668, 3.38, -12.941], [-3.175, 7.411, -12.746], [0.334, 8.233, -12.447], [-5.148, 2.201, -12.355], [1.669, 4.674, -12.303], [-8.31, 4.471, -12.18], [-5.43, 6.074, -12.063], [-7.931, 7.073, -12.087], [-2.773, 2.419, -11.831], [-8.018, 9.836, -11.613], [-4.301, 9.014, -11.087], [0.256, 1.772, -11.076], [0.266, 6.319, -10.976], [-2.096, 5.959, -10.363], [-2.23, 10.002, -10.132], [-9.502, 6.122, -10.018], [-6.183, 9.9, -9.836], [-6.672, 6.059, -9.831], [2.278, 6.022, -9.718], [-1.687, 2.067, -9.672], [-2.022, 7.954, -8.714], [-9.97, 4.019, -8.628], [-6.098, 3.974, -8.651], [-2.021, 4.167, -8.555], [-10.006, 7.997, -8.43], [-6.121, 7.962, -8.372], [2.098, 8.057, -8.392], [-4.072, 4.019, -7.178], [-3.975, 7.997, -7.16], [-0.064, 8.02, -7.166], [-8.02, 3.939, -7.112], [-0.025, 4.09, -7.094], [-11.918, 4.066, -7.063], [-8.066, 8.007, -6.945], [0.012, 2.065, -5.682], [-0.001, 6.067, -5.675], [-8.039, 5.943, -5.654], [-8.017, 10.075, -5.651], [-4.028, 2.009, -5.738], [-4.018, 6.004, -5.714], [-4.008, 9.981, -5.689], [-6.021, 10.034, -4.257], [-10.034, 6.021, -4.257], [-6.021, 2.007, -4.257], [-6.021, 6.021, -4.257], [2.007, 6.021, -4.257], [-2.007, 2.007, -4.257], [-2.007, 6.021, -4.257], [-10.034, 4.014, -2.838], [2.007, 4.014, -2.838], [-6.021, 4.014, -2.838], [-6.021, 8.028, -2.838], [2.007, 8.028, -2.838], [-2.007, 4.014, -2.838], [-2.007, 8.028, -2.838], [-4.014, 8.028, -1.419], [-8.028, 4.014, -1.419], [0.0, 8.028, -1.419], [-4.014, 4.014, -1.419], [-8.028, 8.028, -1.419], [0.0, 0.0, -1.419], [0.0, 4.014, -1.419], [-4.014, 10.034, 0.0], [-8.028, 6.021, 0.0], [-4.014, 2.007, 0.0], [-4.014, 6.021, 0.0], [-8.028, 10.034, 0.0], [0.0, 2.007, 0.0], [0.0, 6.021, 0.0], [-2.007, 6.021, 1.419], [-6.021, 2.007, 1.419], [2.007, 6.021, 1.419], [-2.007, 2.007, 1.419], [-6.021, 6.021, 1.419], [-6.021, 10.034, 1.419], [-10.034, 6.021, 1.419], [-2.007, 8.028, 2.838], [-6.021, 4.014, 2.838], [2.007, 8.028, 2.838], [-2.007, 4.014, 2.838], [-6.021, 8.028, 2.838], [-10.034, 4.014, 2.838], [2.007, 4.014, 2.838], [0.0, 4.014, 4.257], [0.0, 8.028, 4.257], [-8.028, 8.028, 4.257], [0.0, 0.0, 4.257], [-4.014, 4.014, 4.257], [-4.014, 8.028, 4.257], [-8.028, 4.014, 4.257], [-0.03, 6.009, 5.66], [-4.052, 2.014, 5.694], [-7.972, 10.02, 5.699], [0.033, 2.011, 5.699], [-3.985, 6.029, 5.689], [-4.037, 10.015, 5.706], [-8.036, 6.044, 5.673], [2.007, 5.951, 6.994], [-2.013, 2.104, 7.051], [-6.015, 6.053, 7.059], [-10.001, 6.038, 7.139], [-2.047, 9.967, 7.139], [-2.0, 5.977, 7.16], [-5.997, 10.027, 7.202], [1.851, 8.012, 8.274], [-6.121, 4.017, 8.387], [-1.782, 4.0, 8.574], [-9.972, 4.061, 8.619], [-5.962, 7.995, 8.622], [-2.014, 7.971, 8.685], [1.926, 4.059, 8.667], [-4.018, 4.374, 9.507], [-0.138, 0.116, 9.676], [-7.965, 7.398, 9.882], [-4.051, 6.932, 9.922], [0.12, 7.386, 9.998], [-7.607, 4.782, 10.101], [2.417, 6.008, 10.226], [-0.045, 4.221, 10.61], [-4.713, 2.413, 11.149], [-1.166, 1.88, 11.227], [-2.225, 8.495, 11.313], [-9.774, 4.019, 11.324], [-4.362, 9.91, 11.603], [-10.524, 6.512, 11.662], [-1.678, 6.002, 11.755], [0.844, 8.781, 12.123], [-8.151, 8.895, 12.217], [-5.471, 5.233, 12.214], [-2.95, 3.706, 12.23], [-5.65, 7.794, 12.212], [3.61, 7.574, 12.307], [-7.989, 6.193, 12.339], [1.067, 6.191, 12.41], [-7.546, 3.653, 13.398], [-6.105, 10.231, 13.579], [-10.21, 4.893, 13.621], [-0.758, 4.783, 13.652], [-3.464, 8.883, 13.653], [-3.45, 6.215, 13.685], [-0.726, 2.164, 13.723], [1.775, 3.71, 13.819], [-1.025, 7.661, 13.885], [1.789, 7.99, 14.384], [-3.504, 1.889, 14.424], [-4.849, 3.977, 14.452], [-8.89, 9.919, 14.522], [-7.529, 8.0, 14.524], [-6.19, 5.889, 14.534], [-8.532, 5.915, 15.175], [-2.516, 3.941, 15.156], [-5.199, 7.977, 15.18], [-7.886, 11.983, 15.176], [-1.848, 9.97, 15.244], [0.793, 5.958, 15.263], [-4.197, 10.025, 15.904], [-10.865, 5.988, 15.97], [-1.555, 5.964, 16.005], [-9.559, 3.895, 15.97], [-0.185, 3.889, 16.01], [-2.88, 7.916, 16.012], [-9.432, 8.215, 16.705], [-0.088, 8.217, 16.679], [-6.766, 4.19, 16.666], [-6.966, 9.715, 16.683], [-1.603, 1.676, 16.695], [-4.306, 5.695, 16.703], [2.503, 6.97, 16.751], [-4.16, 2.939, 16.738], [-6.859, 6.947, 16.773], [-4.863, 10.949, 18.096], [0.521, 2.934, 18.12], [-2.232, 6.924, 18.127], [-11.431, 4.215, 18.171], [-2.085, 4.189, 18.183], [-4.768, 8.209, 18.192], [-8.971, 5.68, 18.166], [0.381, 5.68, 18.148], [-2.317, 9.689, 18.142], [1.847, 7.95, 18.835], [-4.874, 3.903, 18.825], [-7.522, 7.934, 18.884], [-8.857, 10.017, 18.867], [-3.508, 1.977, 18.861], [-6.198, 5.983, 18.903], [-0.533, 7.919, 19.558], [-7.215, 3.928, 19.631], [-9.866, 7.972, 19.638], [-1.139, 1.963, 19.636], [-3.872, 5.904, 19.7], [-6.524, 9.98, 19.679]]}, "structure_relaxed_in_r2scan": {"lattice_angstrom": [[4.014, 8.028, 0.0], [-12.041, 4.014, 0.0], [-6.713, -2.294, 35.67]], "species": ["Zn", "Zn", "Zn", "Zn", "Zn", "Zn", "Ti", "Ti", "Ti", "Ti", "Zn", "Ti", "Zn", "Zn", "Ti", "Ti", "Ti", "Ti", "Zn", "Ti", "Ti", "Ti", "Zn", "Zn", "Zn", "Zn", "Zn", "As", "As", "Ti", "As", "As", "As", "As", "As", "Al", "Al", "Al", "Al", "Al", "Al", "Al", "As", "As", "As", "As", "As", "As", "As", "Al", "Al", "Al", "Al", "Al", "Al", "Al", "As", "As", "As", "As", "As", "As", "As", "Al", "Al", "Al", "Al", "Al", "Al", "Al", "As", "As", "As", "As", "As", "As", "As", "Al", "Al", "Al", "Al", "Al", "Al", "Al", "As", "As", "As", "As", "As", "As", "As", "Al", "Al", "Al", "Al", "Al", "Al", "Al", "As", "As", "As", "As", "As", "As", "As", "Al", "Al", "Al", "Al", "Al", "Al", "Al", "As", "As", "As", "As", "As", "As", "As", "Al", "Al", "Al", "Al", "Al", "Al", "Al", "As", "As", "As", "As", "As", "As", "As", "Al", "Al", "Al", "Al", "Al", "Zn", "Al", "Ti", "As", "As", "Ti", "Al", "As", "As", "As", "Zn", "As", "As", "Ti", "Ti", "Ti", "Ti", "Ti", "Ti", "Ti", "Zn", "Zn", "Zn", "Ti", "Ti", "Ti", "Ti", "Zn", "Zn", "Zn", "Zn", "Zn", "Zn", "Zn", "Zn", "Zn", "Zn", "Zn", "Zn", "Zn", "Zn", "Zn", "Zn", "Zn", "Zn", "Ti", "Ti", "Ti", "Ti", "Ti", "Ti", "Zn", "Zn", "Zn", "Zn", "Zn", "Zn", "Ti", "Ti", "Ti", "Ti", "Ti", "Ti", "Zn", "Zn", "Zn", "Zn", "Zn", "Zn", "Zn", "Zn", "Zn", "Zn", "Zn", "Zn"], "cartesian_positions_angstrom": [[-10.906, 4.198, -15.166], [-5.519, 10.327, -15.17], [-1.546, 4.19, -15.144], [-2.859, 6.317, -15.106], [-0.232, 2.239, -15.14], [-4.149, 8.26, -15.07], [1.236, 4.4, -14.793], [-8.133, 4.582, -14.729], [-1.399, 8.559, -14.623], [-5.667, 6.043, -14.552], [-8.205, 7.284, -14.514], [-3.011, 1.918, -14.441], [-5.536, 3.363, -14.404], [1.282, 7.093, -14.36], [-8.298, 9.928, -14.35], [-0.842, 5.979, -13.147], [-3.556, 10.242, -13.057], [-0.754, 0.448, -13.03], [-6.256, 11.29, -12.983], [-10.262, 6.029, -13.01], [-5.948, 8.56, -12.993], [-3.425, 4.641, -12.965], [-0.652, 3.346, -12.923], [-3.162, 7.39, -12.711], [0.356, 8.226, -12.433], [-5.116, 2.178, -12.352], [1.66, 4.612, -12.203], [-8.246, 4.474, -12.198], [-5.424, 6.045, -12.046], [-7.944, 7.039, -12.077], [-2.753, 2.427, -11.828], [-8.025, 9.818, -11.63], [-4.322, 9.002, -11.061], [0.252, 1.646, -11.059], [0.282, 6.331, -10.941], [-2.07, 5.973, -10.336], [-2.251, 10.042, -10.152], [-9.533, 6.16, -10.048], [-6.223, 9.892, -9.838], [-6.672, 6.069, -9.813], [2.298, 6.015, -9.709], [-1.698, 2.035, -9.671], [-2.024, 7.986, -8.714], [-9.968, 4.026, -8.635], [-6.091, 3.982, -8.626], [-2.02, 4.152, -8.557], [-10.007, 7.993, -8.412], [-6.118, 7.967, -8.348], [2.098, 8.043, -8.37], [-4.062, 4.023, -7.169], [-3.97, 8.006, -7.151], [-0.065, 8.026, -7.157], [-8.024, 3.934, -7.115], [-0.027, 4.091, -7.09], [-11.911, 4.069, -7.06], [-8.071, 8.004, -6.93], [0.011, 2.065, -5.672], [-0.006, 6.069, -5.669], [-8.039, 5.936, -5.646], [-8.016, 10.078, -5.643], [-4.027, 2.015, -5.726], [-4.016, 6.008, -5.705], [-4.005, 9.986, -5.679], [-6.021, 10.034, -4.257], [-10.034, 6.021, -4.257], [-6.021, 2.007, -4.257], [-6.021, 6.021, -4.257], [2.007, 6.021, -4.257], [-2.007, 2.007, -4.257], [-2.007, 6.021, -4.257], [-10.034, 4.014, -2.838], [2.007, 4.014, -2.838], [-6.021, 4.014, -2.838], [-6.021, 8.028, -2.838], [2.007, 8.028, -2.838], [-2.007, 4.014, -2.838], [-2.007, 8.028, -2.838], [-4.014, 8.028, -1.419], [-8.028, 4.014, -1.419], [0.0, 8.028, -1.419], [-4.014, 4.014, -1.419], [-8.028, 8.028, -1.419], [0.0, 0.0, -1.419], [0.0, 4.014, -1.419], [-4.014, 10.034, 0.0], [-8.028, 6.021, 0.0], [-4.014, 2.007, 0.0], [-4.014, 6.021, 0.0], [-8.028, 10.034, 0.0], [0.0, 2.007, 0.0], [0.0, 6.021, 0.0], [-2.007, 6.021, 1.419], [-6.021, 2.007, 1.419], [2.007, 6.021, 1.419], [-2.007, 2.007, 1.419], [-6.021, 6.021, 1.419], [-6.021, 10.034, 1.419], [-10.034, 6.021, 1.419], [-2.007, 8.028, 2.838], [-6.021, 4.014, 2.838], [2.007, 8.028, 2.838], [-2.007, 4.014, 2.838], [-6.021, 8.028, 2.838], [-10.034, 4.014, 2.838], [2.007, 4.014, 2.838], [0.0, 4.014, 4.257], [0.0, 8.028, 4.257], [-8.028, 8.028, 4.257], [0.0, 0.0, 4.257], [-4.014, 4.014, 4.257], [-4.014, 8.028, 4.257], [-8.028, 4.014, 4.257], [-0.017, 6.011, 5.638], [-4.063, 2.017, 5.677], [-7.967, 10.018, 5.697], [0.056, 2.009, 5.679], [-3.982, 6.023, 5.674], [-4.028, 10.019, 5.699], [-8.064, 6.038, 5.686], [2.008, 5.952, 6.996], [-2.002, 2.11, 6.995], [-6.02, 6.023, 7.044], [-10.024, 6.004, 7.187], [-2.047, 9.96, 7.151], [-1.979, 5.969, 7.124], [-5.986, 10.01, 7.198], [1.889, 8.037, 8.218], [-6.115, 4.005, 8.406], [-1.745, 3.992, 8.503], [-10.017, 4.014, 8.659], [-5.935, 7.962, 8.585], [-2.026, 7.935, 8.633], [1.908, 4.075, 8.689], [-3.949, 4.35, 9.487], [-0.2, -0.059, 9.688], [-7.924, 7.381, 9.86], [-4.017, 6.927, 9.946], [0.185, 7.666, 9.937], [-7.554, 4.723, 10.187], [2.309, 5.813, 10.492], [-0.108, 4.186, 10.642], [-4.521, 2.234, 10.776], [-1.036, 1.825, 11.234], [-2.206, 8.439, 11.339], [-9.784, 4.0, 11.32], [-4.274, 9.964, 11.642], [-10.476, 6.557, 11.612], [-1.881, 5.917, 11.685], [0.911, 8.896, 12.229], [-7.865, 8.856, 12.163], [-5.454, 5.228, 12.208], [-3.204, 3.688, 12.327], [-5.479, 7.783, 12.266], [3.517, 7.44, 12.311], [-8.001, 6.217, 12.334], [0.686, 6.338, 12.378], [-7.524, 3.687, 13.449], [-6.084, 10.276, 13.585], [-10.209, 4.938, 13.601], [-0.878, 4.791, 13.662], [-3.462, 8.927, 13.7], [-3.426, 6.229, 13.812], [-0.737, 2.186, 13.711], [1.798, 3.855, 13.681], [-1.05, 7.768, 13.929], [1.763, 8.02, 14.423], [-3.532, 1.929, 14.504], [-4.891, 4.019, 14.54], [-8.888, 9.951, 14.522], [-7.537, 8.027, 14.517], [-6.209, 5.939, 14.512], [-8.554, 5.954, 15.175], [-2.539, 3.961, 15.243], [-5.219, 8.014, 15.211], [-7.898, 12.017, 15.16], [-1.878, 10.007, 15.312], [0.756, 5.989, 15.24], [-4.232, 10.068, 15.923], [-10.89, 6.032, 15.937], [-1.58, 6.0, 16.038], [-9.586, 3.937, 15.995], [-0.19, 3.928, 16.013], [-2.906, 7.954, 16.063], [-9.44, 8.259, 16.7], [-0.099, 8.232, 16.688], [-6.785, 4.238, 16.697], [-7.013, 9.746, 16.71], [-1.62, 1.688, 16.695], [-4.36, 5.72, 16.747], [2.485, 6.991, 16.756], [-4.184, 2.963, 16.799], [-6.886, 6.983, 16.788], [-4.887, 10.979, 18.128], [0.503, 2.951, 18.123], [-2.26, 6.959, 18.166], [-11.438, 4.253, 18.234], [-2.077, 4.233, 18.233], [-4.77, 8.245, 18.252], [-9.018, 5.691, 18.206], [0.375, 5.689, 18.174], [-2.366, 9.722, 18.193], [1.833, 7.975, 18.848], [-4.896, 3.923, 18.88], [-7.544, 7.953, 18.913], [-8.88, 10.041, 18.878], [-3.532, 2.002, 18.899], [-6.223, 6.009, 18.924], [-0.554, 7.943, 19.583], [-7.237, 3.963, 19.682], [-9.891, 7.99, 19.653], [-1.16, 1.99, 19.662], [-3.891, 5.926, 19.736], [-6.546, 10.005, 19.717]]}}], "notes_on_the_results": {"notes": ["in cell 1 the two interfaces together are rich in the semiconductor's anions, as the search could choose among a face's endings and add atoms; a real contact with fewer to draw on could have another barrier", "in its cell the two crystals have mixed, so the interface isn't abrupt: the barrier there is that of the mixed layer found, and not of the contact's own crystal and face, and the interface energy includes the heat of that reaction, as far as this thin cell and short search let it go", "the search could add or remove atoms at the chemical potentials given, as if from a reservoir, and the interface energy includes what that gained; had the two crystals been their only source, with pure elements left over, the same cells would give 1.41 J/m², or less if those elements reacted in turn"]}, "run_times": ["structure search with the learned potential PET-MAD (213 atoms): 1,242 s on 16 vCPUs (AMD EPYC).", "r²SCAN relaxation in our DFT code (213 atoms): 801 s on 60 vCPUs (AMD EPYC).", "r²SCAN single point in our DFT code (213 atoms): 590 s on 60 vCPUs (AMD EPYC)."]}